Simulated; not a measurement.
{"formula": "La2Ta3O8S2", "space_group": "Pnnm", "property": "band gap", "method": {"name": "HSE06, without phonons or spin–orbit coupling, but for the values that name the coupling", "program": "dft", "known_error": "In our tests on 150 semiconductors to which it gave 1 to 4 eV, HSE06 missed the measured gap by 0.3 eV on average, and was up to about 1 eV too narrow in ionic ones."}, "notes": ["The change that spin–orbit coupling makes to the gap is from HSE06 made self-consistent with it.", "Coordinates of k are in the reciprocal axes of the conventional cell."], "values": {"band_gap_eV": 1.82, "gap_type": "indirect, but nearly direct", "valence_top_at": "Γ", "conduction_bottom_at": "zone-boundary point k = (0.5, 0, 0)", "least_direct_gap_eV": 1.84, "least_direct_gap_at": "zone-boundary point k = (0.5, 0, 0)", "band_gap_with_spin_orbit_eV": 1.81, "least_direct_gap_with_spin_orbit_eV": 1.83}, "structure": {"cell": {"a": 9.893, "b": 11.83, "c": 7.657}, "sites": [["La", "4g", 0.2055, 0.3353, 0], ["La", "4g", 0.2713, 0.8449, 0], ["Ta", "4e", 0, 0, 0.287], ["Ta", "8h", 0.1365, 0.5809, 0.2502], ["O", "4g", 0.1332, 0.554, 0], ["O", "4g", 0.3493, 0.0498, 0], ["O", "8h", 0.0558, 0.3976, 0.2559], ["O", "8h", 0.1969, 0.9756, 0.2656], ["O", "8h", 0.2129, 0.7226, 0.25], ["S", "4g", 0.0195, 0.1327, 0], ["S", "4g", 0.4822, 0.6536, 0]], "relaxed_in": "r²SCAN", "starting_structure": "a calculated one from the Materials Project"}, "ground_state": {"method": "r²SCAN", "program": "dft", "energy_above_hull_meV_per_atom": 0, "band_gap_eV": 1.17, "band_gap_with_spin_orbit_eV": 1.15, "magnetic_order": "none"}, "run_times": {"this_property": ["HSE06 single point with band energies (60 atoms, 12 k-points, bands at 7 k-points): 86 s on 32 vCPUs (AMD EPYC).", "HSE06 single point (60 atoms, 8 k-points): 36 s on 32 vCPUs (AMD EPYC).", "HSE06+SOC single point (60 atoms, 8 k-points): 4.0 min on 32 vCPUs (AMD EPYC).", "Together these used 3.2 vCPU-hours."]}}